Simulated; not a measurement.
{"material": "amorphous Zr₇₆Si₂₄ oxynitride with 32% N", "family": "amorphous high-κ oxides", "design": {"base": "Zr", "second": "Si", "second_percent": 24, "third": null, "third_percent": 0, "fourth": null, "fourth_percent": 0, "nitrogen": 32}, "nominal_atomic_percent": {"N": 20.25, "O": 43.04, "Si": 8.81, "Zr": 27.9}, "method": "One cell of this glass, which learned potentials quenched from the melt and DFT then relaxed. One cell's values scatter about the glass's. Springs kept the hot anions from pairing. So fast a quench leaves more disorder than a real glass has, and the composition may really crystallise or unmix. VASP then calculated the cells in r²SCAN+rVV10 at one k-point, without spin. A cell counts as relaxed if no force is over 0.15 eV/Å. A learned potential proposes how the ions follow a strain or a field, and directions in which it slides are pinned. That can leave one cell's modulus a fifth too high. The moduli are Voigt's averages, an upper bound. Neighbours are counted within 1.32 times the cation's usual distance to its three nearest anions, and their means are over the cations. The mean bond length averages each kind of bond's median. The formation energy is from the elements' crystals and molecules, whose runs had their own cutoff and k-meshes, with no correction. The electrons' responses are plain r²SCAN's. The spectrum is of independent electrons on a finer mesh, with the empty bands raised by HSE06's shift. Tauc's line is fitted where α is 30,000 to 200,000 per cm, and no gap is given where it ends well below the cells' lowest transitions. The index is at 633 nm, from ε∞ in a finite field, with that spectrum's dispersion.", "check_against_measurements": {"summary": "Against measurements on dense films and bulk glasses of oxides and oxynitrides, this method's mean error, and its root-mean-square error in a change, were: density 1% low and 5% (45 cases); Young's modulus 18% low and 21% (29 cases); index 1% high and 3% (34 cases); dielectric constant κ 3% low and 37% (76 cases); Tauc gap 13% low and 23% (31 cases, and 1 with no value). Over amorphous materials of all sorts, they were 1% high and 2% for 50 bond lengths, and 1% high and 13% for 53 coordination numbers. No formation energy or thermal conductivity was compared.", "properties": {"density": {"bar": "met", "least_change_taken_as_resolved": "12%"}, "Young's modulus": {"bar": "missed, with an error in a change of 21% (23% among films), against a bar of 11% and 64% for predicting no change", "least_change_taken_as_resolved": "26%"}, "refractive index": {"bar": "missed, with an error in a change of 4.1% among films, against a bar of 3.5% and 19% for predicting no change", "least_change_taken_as_resolved": "7%"}, "dielectric constant κ": {"bar": "missed, with an error in a change of 37% (45% among films), against a bar of 15% and 90% for predicting no change", "least_change_taken_as_resolved": "57%"}, "Tauc gap": {"bar": "missed, with an error in a change of 23%, against a bar of 9% and 39% for predicting no change", "least_change_taken_as_resolved": "26%"}, "mean bond length": {"bar": "missed, with an error in a change of 2.7% among films, against a bar of 2% and 22% for predicting no change", "least_change_taken_as_resolved": "4%"}, "mean coordination number": {"bar": "missed, with an error in a change of 13% (15% among films), against a bar of 10% and 69% for predicting no change", "least_change_taken_as_resolved": "17%"}}}, "known_limit": "In the comparison with measurements, five of nine films with much La or Zr had a calculated κ of 1.6 to 1.8 times the measured one, though two of LaLuO₃ had a third too little. So a rise in κ that comes from adding either may not be real.", "atoms_in_the_cell": {"N": 20, "O": 42, "Si": 9, "Zr": 27}, "density_g_per_cm3": 5.047, "youngs_modulus_gpa": 165.57, "mean_coordination": 5.917, "mean_bond_length_angstrom": 2.08, "formation_energy_ev_per_atom": -2.823, "bulk_modulus_gpa": 136.544, "shear_modulus_gpa": 63.783, "failures": [], "structure_from_the_learned_potential": {"cubic_cell_side_angstrom": 10.655, "positions_angstrom": {"N": [[4.11, 9.338, 5.695], [10.013, 9.881, 0.785], [7.976, 6.04, 8.114], [4.615, 1.216, 5.934], [0.381, 4.071, 6.192], [5.207, 4.041, 5.042], [0.926, 7.122, 4.531], [2.124, 9.67, 0.027], [10.177, 7.099, 9.554], [5.776, 7.894, 8.496], [3.561, 6.718, 5.312], [9.207, 1.591, 10.528], [2.781, 1.266, 8.756], [1.923, 1.885, 5.978], [5.365, 3.189, 7.938], [8.891, 8.659, 7.301], [10.612, 4.233, 8.895], [5.159, 9.469, 0.937], [9.416, 6.724, 3.026], [10.63, 1.495, 8.182]], "O": [[8.084, 4.293, 5.43], [8.267, 0.533, 8.14], [3.816, 7.865, 3.092], [6.144, 10.518, 3.919], [3.9, 1.03, 0.553], [6.207, 2.123, 0.486], [2.991, 3.95, 9.334], [8.159, 2.938, 8.124], [8.243, 4.177, 0.82], [4.14, 1.427, 3.062], [2.402, 4.655, 4.091], [7.666, 0.063, 1.967], [5.616, 0.377, 8.803], [9.235, 9.669, 4.738], [4.357, 3.716, 0.803], [3.151, 4.173, 6.667], [5.787, 5.643, 9.882], [1.106, 1.906, 0.742], [2.133, 9.769, 2.882], [5.3, 5.755, 7.249], [0.114, 5.091, 0.817], [7.516, 7.28, 4.648], [10.151, 6.491, 6.799], [1.793, 6.131, 9.95], [6.622, 10.197, 6.406], [0.464, 9.577, 8.498], [3.763, 7.564, 10.427], [2.647, 5.949, 1.865], [7.158, 2.05, 5.329], [1.288, 9.771, 5.941], [1.793, 2.147, 3.408], [9.526, 1.481, 2.533], [6.914, 5.123, 3.282], [7.386, 7.439, 1.855], [0.724, 7.583, 1.489], [7.742, 8.509, 10.198], [6.795, 2.734, 3.061], [5.2, 5.973, 1.609], [10.431, 3.955, 3.091], [9.648, 1.346, 5.424], [2.291, 6.951, 7.55], [3.213, 9.179, 8.187]], "Si": [[0.267, 5.529, 9.886], [9.254, 7.176, 8.073], [5.363, 10.429, 5.36], [9.089, 1.803, 8.847], [9.046, 0.516, 1.209], [6.353, 6.248, 8.458], [7.74, 6.555, 3.215], [4.798, 4.246, 6.741], [6.855, 3.635, 4.523]], "Zr": [[4.178, 7.693, 7.028], [0.685, 0.434, 9.961], [7.23, 9.368, 8.363], [8.142, 0.646, 4.084], [9.403, 7.98, 0.905], [0.316, 2.678, 4.723], [9.189, 4.478, 7.146], [9.954, 3.241, 1.18], [4.361, 2.486, 9.69], [1.55, 3.051, 7.91], [3.469, 2.572, 4.713], [5.653, 0.676, 1.83], [4.052, 5.838, 3.542], [6.478, 1.644, 7.254], [2.398, 0.922, 1.995], [2.903, 0.303, 6.881], [10.164, 10.406, 6.795], [0.651, 5.826, 2.806], [5.951, 7.67, 0.404], [2.636, 8.207, 1.485], [1.72, 5.745, 5.941], [6.399, 3.993, 1.406], [9.483, 7.689, 5.025], [4.066, 10.036, 9.892], [3.624, 5.424, 0.048], [1.644, 8.083, 9.164], [2.478, 8.585, 4.574]]}}, "structure_relaxed_by_dft": {"cubic_cell_side_angstrom": 10.647, "positions_angstrom": {"N": [[4.095, 9.333, 5.693], [10.019, 9.876, 0.794], [7.973, 6.027, 8.1], [4.604, 1.22, 5.916], [0.392, 4.069, 6.217], [5.197, 4.051, 5.017], [0.923, 7.117, 4.522], [2.115, 9.662, 0.031], [10.169, 7.087, 9.552], [5.776, 7.878, 8.498], [3.559, 6.707, 5.317], [9.193, 1.584, 10.518], [2.775, 1.276, 8.762], [1.912, 1.877, 5.981], [5.357, 3.187, 7.916], [8.881, 8.648, 7.293], [10.598, 4.201, 8.918], [5.18, 9.473, 0.926], [9.42, 6.714, 3.026], [10.615, 1.499, 8.176]], "O": [[8.101, 4.273, 5.393], [8.26, 0.533, 8.127], [3.811, 7.853, 3.11], [6.127, 10.511, 3.901], [3.911, 1.031, 0.55], [6.219, 2.141, 0.474], [2.991, 3.947, 9.331], [8.14, 2.938, 8.113], [8.265, 4.187, 0.801], [4.13, 1.441, 3.052], [2.39, 4.647, 4.079], [7.658, 0.049, 1.961], [5.603, 0.398, 8.8], [9.21, 9.666, 4.73], [4.345, 3.709, 0.828], [3.144, 4.168, 6.651], [5.786, 5.614, 9.873], [1.119, 1.922, 0.722], [2.135, 9.764, 2.881], [5.3, 5.749, 7.234], [0.139, 5.084, 0.821], [7.521, 7.265, 4.657], [10.145, 6.478, 6.8], [1.797, 6.127, 9.941], [6.607, 10.195, 6.395], [0.463, 9.572, 8.485], [3.769, 7.566, 10.432], [2.657, 5.947, 1.864], [7.135, 2.053, 5.313], [1.27, 9.758, 5.943], [1.77, 2.112, 3.421], [9.511, 1.479, 2.522], [6.91, 5.116, 3.266], [7.39, 7.432, 1.86], [0.726, 7.572, 1.486], [7.752, 8.489, 10.184], [6.803, 2.73, 3.038], [5.203, 5.981, 1.599], [10.431, 3.944, 3.082], [9.623, 1.358, 5.421], [2.283, 6.955, 7.54], [3.209, 9.17, 8.193]], "Si": [[0.27, 5.521, 9.881], [9.245, 7.17, 8.073], [5.346, 10.416, 5.346], [9.077, 1.811, 8.84], [9.033, 0.509, 1.205], [6.351, 6.234, 8.451], [7.748, 6.545, 3.218], [4.791, 4.244, 6.721], [6.845, 3.626, 4.503]], "Zr": [[4.177, 7.686, 7.022], [0.663, 0.429, 9.959], [7.226, 9.363, 8.365], [8.124, 0.646, 4.072], [9.399, 7.972, 0.922], [0.296, 2.685, 4.727], [9.169, 4.469, 7.133], [9.971, 3.232, 1.163], [4.371, 2.489, 9.698], [1.562, 3.052, 7.933], [3.446, 2.568, 4.704], [5.653, 0.695, 1.831], [4.065, 5.823, 3.558], [6.466, 1.641, 7.246], [2.392, 0.927, 1.989], [2.905, 0.314, 6.886], [10.15, 10.413, 6.798], [0.665, 5.805, 2.796], [5.955, 7.659, 0.41], [2.635, 8.19, 1.502], [1.716, 5.75, 5.945], [6.417, 4.02, 1.378], [9.482, 7.695, 5.04], [4.059, 10.029, 9.891], [3.621, 5.419, 0.062], [1.637, 8.08, 9.168], [2.448, 8.6, 4.576]]}}, "run_times": ["melt and quench on the learned potential PET-MAD-S 1.6 (with VASP's single points, to correct its pressure), 6 runs (98 to 101 atoms): 4,894 to 10,970 s each on 4 vCPUs (AMD EPYC).", "r²SCAN+rVV10 relaxation in VASP, 6 runs (98 to 101 atoms): 255 to 464 s each on 16 vCPUs (AMD EPYC, Intel Xeon).", "r²SCAN response to a field in VASP, 4 runs (98 to 101 atoms): 833 to 2,419 s each on 16 vCPUs (AMD EPYC, Intel Xeon).", "r²SCAN+rVV10 force constants in VASP, 4 runs (98 to 101 atoms): 393 to 605 s each on 16 vCPUs (AMD EPYC, Intel Xeon).", "r²SCAN+rVV10 elastic constants in VASP, 6 runs (98 to 101 atoms): 574 to 1,103 s each on 16 vCPUs (AMD EPYC, Intel Xeon).", "HSE06 levels in VASP, 4 runs (98 to 101 atoms): 138 to 296 s each on 16 vCPUs (AMD EPYC, Intel Xeon).", "r²SCAN optical spectrum in VASP, 4 runs (98 to 101 atoms): 510 to 887 s each on 16 vCPUs (AMD EPYC, Intel Xeon)."]}